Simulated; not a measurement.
{"formula": "C3H10Mn2N2Se2", "space_group": "Cmc2_1", "property": "orbital make-up of the electronic states", "method": {"name": "r²SCAN+rVV10, with Löwdin's projections of the states", "program": "our DFT code", "known_error": "In our tests on 61 crystals, our DFT code and VASP agreed within 0.05 eV on a centre and 1 point on a share nine times in ten, but another choice of orbitals often changes a share by 10 to 60% of itself, and typically moves a centre by 0.1 eV, or by 0.3 for an early metal's d and 0.7 for a metal's p."}, "notes": ["Our DFT code projects the states on free atoms' orbitals, made orthogonal by Löwdin's method, and our own script averages over energy, so counts and shares are approximate.", "A shell's centre is the mean energy of the middle 80% of its filled states, over all its element's atoms, and its marks are the means around their 10% and 90% points. Its count includes its share of the bonds, so a formally empty shell has one too.", "Energies are from the valence-band top, and states are counted down to −12 eV. A shell may have gaps between its marks, so its centre is a mean and needn't be a level. Weight in a distant band can pull a mark far out, and the centre too.", "The shares of the highest filled and the lowest empty state are means over any states that are degenerate with them. Those within 0.3 eV can differ, since a flatter band nearby can outweigh that state.", "The rest of the states lies in shells that aren't named, such as most elements' outer s, or in no orbital, as between the atoms. Most metals' empty p shells aren't projected on, so their neighbours' counts and shares take in part of that weight.", "These states are calculated without spin–orbit coupling, which would split Se 4p.", "The remaining notes are on the crystal's structure and ground state.", "Without a U, the gap in r²SCAN+rVV10 of a compound with moments on an open d shell can be several times too narrow.", "r²SCAN+rVV10 can choose the wrong magnetic order, or give one to a crystal that really has none."], "caution": "Some of these results are doubtful; see the notes after them.", "structure": {"cell": {"a": 20.244, "b": 6.594, "c": 6.54}, "sites": [["N", "8b", 0.1247, 0.1946, 0], ["H", "4a", 0, 0.0116, 0.0043], ["H", "4a", 0, 0.2136, 0.182], ["H", "8b", 0.0608, 0.4311, 0.93], ["H", "8b", 0.0611, 0.231, 0.7531], ["H", "8b", 0.1293, 0.0405, -0.0137], ["H", "8b", 0.1278, 0.2256, 0.1532], ["Mn", "8b", 0.2101, 0.3426, 0.8643], ["C", "4a", 0, 0.1775, 0.0181], ["C", "8b", 0.0614, 0.2655, 0.9168], ["Se", "8b", 0.184, 0.3026, 0.4881]], "relaxed_in": "r²SCAN+rVV10", "starting_structure": "a measured one from the Crystallography Open Database"}, "values": {"filled_shells": {"N 2p": {"electrons_per_atom": 4.0, "centre_eV": -6.19, "lower_mark_eV": -9.0, "upper_mark_eV": -2.4}, "H 1s": {"electrons_per_atom": 0.6, "centre_eV": -6.36, "lower_mark_eV": -10.3, "upper_mark_eV": -4.0}, "Mn 3d": {"electrons_per_atom": 5.3, "centre_eV": -2.15, "lower_mark_eV": -3.4, "upper_mark_eV": -0.4}, "C 2p": {"electrons_per_atom": 2.9, "centre_eV": -6.3, "lower_mark_eV": -9.5, "upper_mark_eV": -3.7}, "Se 4p": {"electrons_per_atom": 5.1, "centre_eV": -1.92, "lower_mark_eV": -3.4, "upper_mark_eV": -0.3}}, "shares_within_0.3_eV_of_the_valence_band_top_percent": {"Se 4p": 53, "Mn 3d": 37, "N 2p": 5, "H 1s": 1, "the rest": 4}, "shares_within_0.3_eV_of_the_conduction_band_bottom_percent": {"Mn 3d": 81, "Se 4p": 3, "H 1s": 1, "the rest": 15}, "shares_of_the_highest_filled_state_percent": {"Se 4p": 51, "Mn 3d": 39, "N 2p": 5, "H 1s": 1, "the rest": 4}, "shares_of_the_lowest_empty_state_percent": {"Mn 3d": 79, "Se 4p": 2, "H 1s": 1, "N 2p": 1, "the rest": 17}}, "ground_state": {"method": "r²SCAN+rVV10", "program": "our DFT code", "energy_above_hull_meV_per_atom": 57, "magnetic_order": "antiferromagnetic"}, "notes_on_the_results": {"notes": ["What a shell has below the lowest energy that is counted, as in the 2s bands of N, O and F, is left out, so its count can be short. That limit may run through a band here, so the marks and centres of H 1s may depend on it.", "The remaining notes are on the crystal's structure and ground state.", "A non-collinear magnetic order, of which none was calculated, is likely to be lower."]}, "run_times": {"this_property": ["Our DFT code, r²SCAN+rVV10 single point with density of states (38 atoms, 4×4×4 k-mesh, 9×9×9 k-mesh for the density of states, spin-polarised): 5.0 min on 16 vCPUs (AMD EPYC)."]}}